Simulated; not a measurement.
{"formula": "CuPtSnS4", "space_group": "Imma", "property": "orbital make-up of the electronic states", "method": {"name": "r²SCAN, with Löwdin's projections of the states", "program": "our DFT code", "known_error": "In our tests on 61 crystals, our DFT code and VASP agreed within 0.05 eV on a centre and 1 point on a share nine times in ten, but another choice of orbitals often changes a share by 10 to 60% of itself, and typically moves a centre by 0.1 eV, or by 0.3 for an early metal's d and 0.7 for a metal's p."}, "notes": ["Our DFT code projects the states on free atoms' orbitals, made orthogonal by Löwdin's method, and our own script averages over energy, so counts and shares are approximate.", "A shell's centre is the mean energy of the middle 80% of its filled states, over all its element's atoms, and its marks are the means around their 10% and 90% points. Its count includes its share of the bonds, so a formally empty shell has one too.", "Energies are from the Fermi level, and states are counted down to −12 eV, or −17 for Sn 5s, Sn 5p and S 3p. A shell may have gaps between its marks, so its centre is a mean and needn't be a level. Weight in a distant band can pull a mark far out, and the centre too.", "Densities of states are of both spins, and are converged to about 5%, except beside narrow peaks and in dips. Those at the Fermi level are averaged over about 0.1 eV, so beside a steep edge they take in its tail.", "The rest of the states lies in shells that aren't named, such as most elements' outer s, or in no orbital, as between the atoms. Most metals' empty p shells aren't projected on, so their neighbours' counts and shares take in part of that weight.", "These states are calculated without spin–orbit coupling, which would split Pt 5d and Sn 5p."], "values": {"filled_shells": {"Cu 3d": {"electrons_per_atom": 9.7, "centre_eV": -2.85, "lower_mark_eV": -4.5, "upper_mark_eV": -1.8}, "Pt 5d": {"electrons_per_atom": 8.5, "centre_eV": -4.55, "lower_mark_eV": -6.8, "upper_mark_eV": -2.2}, "Sn 5s": {"electrons_per_atom": 1.3, "centre_eV": -9.13, "lower_mark_eV": -15.6, "upper_mark_eV": -3.9}, "Sn 5p": {"electrons_per_atom": 1.9, "centre_eV": null, "lower_mark_eV": null, "upper_mark_eV": -2.9}, "S 3p": {"electrons_per_atom": 4.6, "centre_eV": -4.76, "lower_mark_eV": -7.4, "upper_mark_eV": -1.9}}, "states_at_the_fermi_level_per_eV_per_atom": 0.35, "mean_states_per_eV_per_atom_in_ranges_from_the_fermi_level": {"−1.5 to 0 eV": 0.15, "−0.3 to 0 eV": 0.34, "0 to 0.3 eV": 0.37, "0 to 1.5 eV": 0.47}, "shares_at_the_fermi_level_percent": {"S 3p": 45, "Pt 5d": 32, "Cu 3d": 4, "Sn 5s": 4, "Sn 5p": 2, "the rest": 13}, "states_at_the_fermi_level_per_eV_per_atom_of_its_element": {"Cu 3d": 0.11, "Pt 5d": 0.79, "Sn 5s": 0.093, "Sn 5p": 0.042, "S 3p": 0.27}}, "structure": {"cell": {"a": 7.292, "b": 7.324, "c": 10.054}, "sites": [["Cu", "4e", 0, 0.25, 0.6174], ["Pt", "4a", 0, 0, 0], ["Sn", "4c", 0.25, 0.25, 0.25], ["S", "8h", 0, 0.0012, 0.2397], ["S", "8i", 0.2288, 0.25, 0.9983]], "relaxed_in": "r²SCAN", "starting_structure": "a calculated one from the Alexandria database"}, "ground_state": {"method": "r²SCAN", "program": "our DFT code", "energy_above_hull_meV_per_atom": 64, "magnetic_order": "none"}, "notes_on_the_results": {"notes": ["Part of Sn 5p lies far down, among the s bands, which pull its lower mark down to −15.0 eV, and can pull its centre too, which comes out at −7.96 eV, so neither is given as a value.", "Within 1.5 eV of the Fermi level the density of states, per eV and atom and averaged over about 0.1 eV, is highest (0.76) at the lower end of that range. Unaveraged, it is under 0.002, as in a gap or a very light band, from about −1.28 to −0.68 eV."]}, "run_times": {"this_property": ["Our DFT code, r²SCAN single point with density of states (14 atoms, 7×7×7 k-mesh, 13×13×13 k-mesh for the density of states): 53 s on 16 vCPUs (AMD EPYC)."]}}